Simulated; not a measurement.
{"material": "amorphous Sb₃₉Ge₂₃Te₂₃Se₁₅", "family": "selector and phase-change alloys", "design": {"base": "Sb", "second": "Te", "second_percent": 23, "third": "Ge", "third_percent": 23, "fourth": "Se", "fourth_percent": 15}, "nominal_atomic_percent": {"Ge": 23.0, "Sb": 39.0, "Se": 15.0, "Te": 23.0}, "method": "A learned potential (a NEP) cooled 6 melts of about 100 atoms (starting temperature 1200 K) at 0.7 K/ps, under 0.3 GPa, and another, PET-MAD, annealed them. r²SCAN+rVV10 then relaxed each glass's atoms and volume at 0 K. The melts were cooled under a load, which was chosen to bring six trial glasses near their measured densities. So fast a quench leaves more disorder than a real glass has, and the composition may really crystallise or unmix. The cells were relaxed in r²SCAN+rVV10 at one k-point, without spin, first by VASP and then more tightly by our DFT code, which moved a cell's atoms by up to 0.06 Å. The density, the neighbours, the spectrum and HSE06's levels are our DFT code's, of the cells as it left them. The moduli, the formation energy and any dielectric constant are VASP's, of the cells as VASP had left them. A cell counts as relaxed if no force is over 0.15 eV/Å. A learned potential proposes how the ions follow a strain or a field, and directions in which it slides are pinned. That can leave one cell's modulus a fifth too high. The moduli are Voigt's averages, an upper bound. Neighbours are counted within 0.4 Å of the sum of their covalent radii but not across four-membered rings, and their means are over the atoms. The mean bond length averages each kind of bond's median. The formation energy is from the elements' crystals and molecules, whose runs had their own cutoff and k-meshes, with no correction. The electrons' responses are plain r²SCAN's. The spectrum is our DFT code's, of independent electrons on a 2×2×2 mesh, with the empty bands raised by HSE06's shift. Tauc's line is fitted where α is 100,000 to 400,000 per cm. The index is at 1550 nm, from that spectrum alone. The index leaves out the defects' absorption, below the Tauc gap or under 0.25 eV in r²SCAN. A nearly gapless cell's index can be a fifth from the others'. In plain r²SCAN the mean gap of the cells is 0.48 eV at Γ, but 0.24 eV on the spectrum's mesh, so a gap at Γ can overstate a cell's band gap.", "check_against_measurements": {"summary": "Against measurements on chalcogenide films and glasses, this method's mean error, and its root-mean-square error in a change, were: density 3% low and 4% (32 cases, and 1 with no value); Young's modulus 14% low and 20% (32 cases); index 7% high and 11% (18 cases); dielectric constant κ 4% high and 24% (8 cases, and 2 with no value); Tauc gap 22% low and 29% (27 cases). Over amorphous materials of all sorts, they were 1% high and 2% for 50 bond lengths, and 1% high and 13% for 53 coordination numbers. Between like materials the Tauc gap did no better than predicting no change. There were too few cases to judge dielectric constant κ. No formation energy or thermal conductivity was compared. The check didn't have our DFT code's relaxation, spectra and levels, so the errors with those are untested.", "properties": {"density": {"bar": "met", "least_change_taken_as_resolved": "10%"}, "Young's modulus": {"bar": "missed, with an error in a change of 20%, against a bar of 13% and 44% for predicting no change", "least_change_taken_as_resolved": "22%"}, "refractive index": {"bar": "missed, with an error in a change of 11%, against a bar of 3.5% and 22% for predicting no change", "least_change_taken_as_resolved": "13%"}, "mean bond length": {"bar": "missed, with an error in a change of 2.7% among films, against a bar of 2% and 22% for predicting no change", "least_change_taken_as_resolved": "4%"}, "mean coordination number": {"bar": "missed, with an error in a change of 13% (15% among films), against a bar of 10% and 69% for predicting no change", "least_change_taken_as_resolved": "17%"}}, "failed": {"Tauc gap, between like materials": "an error in a change of 29%, against a bar of 9% and 24% for predicting no change"}}, "density_g_per_cm3": {"mean": 5.605, "standard_error": 0.03, "cells": 6}, "youngs_modulus_gpa": null, "refractive_index": {"mean": 4.846, "standard_error": 0.105, "cells": 6}, "tauc_gap_ev": {"mean": 0.523, "standard_error": 0.047, "cells": 6}, "mean_coordination": {"mean": 2.987, "standard_error": 0.016, "cells": 6}, "mean_bond_length_angstrom": {"mean": 2.721, "standard_error": 0.009, "cells": 6}, "formation_energy_ev_per_atom": {"mean": 0.025, "standard_error": 0.002, "cells": 6}, "reuss_lower_bound_on_youngs_modulus_gpa": null, "neighbours": {"Ge": {"Ge": {"number": 0.826, "median_distance_angstrom": 2.505}, "Sb": {"number": 1.116, "median_distance_angstrom": 2.703}, "Se": {"number": 0.87, "median_distance_angstrom": 2.437}, "Te": {"number": 0.957, "median_distance_angstrom": 2.681}}, "Sb": {"Ge": {"number": 0.658, "median_distance_angstrom": 2.703}, "Sb": {"number": 1.444, "median_distance_angstrom": 2.91}, "Se": {"number": 0.346, "median_distance_angstrom": 2.658}, "Te": {"number": 0.782, "median_distance_angstrom": 2.874}}, "Se": {"Ge": {"number": 1.333, "median_distance_angstrom": 2.437}, "Sb": {"number": 0.9, "median_distance_angstrom": 2.658}}, "Te": {"Ge": {"number": 0.957, "median_distance_angstrom": 2.681}, "Sb": {"number": 1.326, "median_distance_angstrom": 2.874}}}, "spectrum": {"note": "Near and below the gap it includes the defect states that so fast a quench leaves. There one cell's transition can dominate, and so coarse a mesh can exaggerate it. Points that those lowest transitions dominate are left out.", "photon_energy_ev": [1.0, 1.5, 2.0, 2.5, 3.0, 3.5], "epsilon_2": [8.843, 14.27, 18.42, 18.857, 18.43, 16.545]}, "each_cells_hse06_gap_between_levels_at_gamma_ev": [0.948, 0.419, 0.634, 0.669, 0.594, 0.743], "hse06_shift_of_the_spectrum_ev": 0.236, "each_cells_refractive_index": [4.485, 5.114, 5.135, 4.792, 4.673, 4.95], "notes_on_the_results": {"why_null": "Values of youngs_modulus_gpa and reuss_lower_bound_on_youngs_modulus_gpa that aren't known to be sound are left out.", "remarks": ["Cell 1 gave no response to a field. The electrons didn't reach self-consistency.", "Cell 2 gave no response to a field. As VASP had left it, its gap in r²SCAN is under 0.25 eV, which is too narrow for a finite field.", "Cell 3 gave no response to a field. As VASP had left it, its Born charges missed their sum rule by over 0.1 e an atom, as a stalled run's can, and it is left out.", "Cell 4 gave no response to a field. The electrons didn't reach self-consistency.", "HSE06's highest filled and lowest empty levels at Γ may be a defect's.", "HSE06's shift is how much further apart it puts the six levels on each side of the gap, on average, than r²SCAN does.", "Tauc's line is fitted to the cells' mean r²SCAN spectrum of independent electrons, raised by HSE06's shift, where α is 100,000 to 400,000 cm⁻¹.", "The cells that have a spectrum have a mean density of 5.605 g/cm³.", "These cells' mean spectrum absorbs at the index's wavelength (α is about 60,000 cm⁻¹), so that figure is the real part."]}, "run_times": ["melt and quench on a learned NEP in LAMMPS, and an anneal on PET-MAD-S 1.6, 6 runs (99 to 101 atoms): 763 to 1,038 s each on 4 vCPUs (AMD EPYC, Intel Xeon).", "r²SCAN+rVV10 relaxation in our DFT code, 6 runs (99 to 101 atoms): 82 to 189 s each on 8 vCPUs (AMD EPYC).", "r²SCAN optical spectrum and HSE06 levels in our DFT code, 6 runs (99 to 101 atoms): 138 to 341 s each on 16 vCPUs (AMD EPYC, Intel Xeon)."]}